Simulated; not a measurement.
{"molecule": "NbF5(PMe3)", "what": "How pentafluoro(trimethylphosphine)niobium ionises, takes up an electron and breaks into ions, in the gas", "formula": "C3H9F5NbP", "ligands": {"PMe3": "trimethylphosphine"}, "about": "Each species is calculated as one molecule in vacuum, in its lowest form found. Molecules are chosen to fill series, and some have never been made.", "series": ["The ions of NbF5L (L neutral), in the gas", "Ions by the loss of F from NbF5L (L neutral), in the gas", "Ions by the loss of L from NbF5L (L neutral), in the gas"], "method": {"program": "PySCF 2.15.1, with density fitting. Our own code converges most of its orbitals, by direct minimisation, moves the atoms, and does some of its sums in a faster order.", "structures": "Relaxed in ωB97X-D3(BJ) and def2-TZVP (def2-SVP on C and H past 12 atoms), with core potentials beyond Kr, and with diffuse s and p functions for an anion. Differences of its forces gave the harmonic vibrations. Hirshfeld's charges and spins rest on spherical, spin-restricted Hartree–Fock atoms in their ground configurations, with fractional fillings.", "search": "A neutral's shapes, conformers and spins were searched with the learned potential OrbMol-v2, and then with DFT. Each ion was relaxed in its likely spins, first in def2-SVP, from the neutral's structure, from forms that the potential proposed and, with up to 8 atoms, from stretched and bent ones. It's the lowest form that any start reached, even if its bonds changed. Other isomers weren't searched for, and may lie lower. For NbF5(PMe3)⁺, a low form with other bonds that the search had passed over was then tried in ωB97M-V. Whatever its spin, such a further form is given only if, with the shared terms, it's over 0.05 eV below the first in ωB97M-V, and below it in another functional too.", "energies": "Differences of single points on those structures, with all electrons and scalar relativity (X2C), in x2c-TZVPPall with diffuse s, p and d functions (on H, x2c-TZVPall with a diffuse s). Each electronic state is the lowest found in ωB97X-D3(BJ), and the other methods start from it. Open shells are unrestricted, and so is a singlet where that was found to lower it. The main method is ωB97M-V, whose VV10 term is added after convergence, and B2GP-PLYP is a double hybrid. Each species has the spin that is lowest in ωB97M-V, unless all three other functionals put another lower. PBE0, and r²SCAN more so, tend to spread a hole or an extra electron too widely, which makes such ions too stable. An anion counts only if it holds its electron, in ωB97M-V and at its own structure, since the energy of one that doesn't depends on the basis.", "shared_terms": "Every method's value includes the same spin–orbit shift, from two-component X2C with Boettger's screening, in a split-valence basis, with 30% exact and 70% non-collinear Slater exchange, whose spin part is scaled where a transition metal's spin would otherwise change. In tests that scaling itself lowered a state by up to 0.14 eV (2% of an ionisation energy), and which states had it isn't recorded. The shift can also miss much of a degenerate level's lowering, which matters most in small radicals of heavy metals. Adiabatic values and thresholds are for 0 K, with the same unscaled zero-point energies. Vertical ones have none. An affinity is positive where the anion lies below the neutral.", "neutrals_whose_search_was_refined_in_PBE0-D3(BJ)_in_dft": ["NbF5(PMe3)", "NbF5", "PMe3"]}, "checks_against_measurements": ["On 24 measured vertical ionisation energies of transition metals' compounds (d⁰ and d¹⁰ halides and oxides, metallocenes and two carbonyls), ωB97M-V is off by a mean of 0.22 eV (2.3%), which passes the limit of 5% that was set beforehand, as do its trends. It had no case like this one, so this counts as unchecked.", "On 23 measured adiabatic ionisation energies of transition metals' compounds (small oxides, carbonyls, Cp compounds and three monofluorides), ωB97M-V is off by a mean of 0.22 eV (2.9%), which passes the limit of 5% that was set beforehand, as do its trends. It had no case like this one, so this counts as unchecked.", "On 36 measured adiabatic electron affinities of transition metals' compounds (mostly oxides and carbonyls, with only two halides), ωB97M-V is off by a mean of 0.20 eV (9.8%), which passes the limit of 12% that was set beforehand, as do its trends. It had no case like this one, so this counts as unchecked.", "On 14 measured vertical detachment energies (two thirds of them of metal halides' closed-shell anions), ωB97M-V is off by a mean of 0.13 eV (2.7%), but that is too few to judge. It gave no value for 1 more. Its mean signed error is -2.0%, and its largest is 0.22 eV. Its differences between related molecules are 17% off, and 5 of the 5 that are clearly not zero have the right sign. The other methods' mean errors are PBE0-D3(BJ) 11.1% on 14, r²SCAN-D4 15.0% on 14, B2GP-PLYP-D3(BJ) 5.4% on 14, CCSD(T) 1.2% on 14.", "On 16 measured thresholds of dissociative ionisation (of halomethanes, three hydrides and three carbonyls), ωB97M-V is off by a mean of 0.25 eV (2.1%), which passes the limit of 3% that was set beforehand, as do its trends. It had no case like this one, so this counts as unchecked.", "Vertical affinities and the other thresholds have no check of their own."], "check_of_the_search": "120 of these molecules, of up to 25 atoms, were drawn at random and calculated again from other starts, with twice the search. Of 63 main-group ones, 59 kept their ionisation energies and adiabatic affinity within 0.05 eV (about 0.5% of an ionisation energy), and in 1 a value changed by over 0.2 eV or only one search found the ion. Of 57 with a transition metal, 54 kept their ionisation energies and adiabatic affinity within 0.05 eV (about 0.5% of an ionisation energy), and in none a value changed by over 0.2 eV or only one search found the ion.", "check_in_a_second_code": "Psi4 1.11 repeated ωB97M-V's single points for 56 small molecules drawn at random, from its own first guess and with no search for the electronic state. Of 99 adiabatic ionisation energies and affinities, 88 agree within 0.02 eV (about 0.2% of an ionisation energy, or 1% of an affinity), and 9 differ by over 0.1 eV. In 8 of those Psi4's total energies are the higher, as they would be if it stopped in a higher state. The median difference is 0.3 meV. ", "ionisation": {"vertical_ionisation_energy": {"eV": {"ωB97M-V": 10.14, "PBE0-D3(BJ)": 9.92, "r²SCAN-D4": 9.68, "B2GP-PLYP-D3(BJ)": 10.06}, "agreement": "They agree on its sign, and span 0.46 eV (5% of ωB97M-V's).", "of_which_eV": {"spin–orbit": 0.0}}, "adiabatic_ionisation_energy": {"the_ion_is": "loosely held pieces", "eV": {"ωB97M-V": 8.62, "PBE0-D3(BJ)": 8.44, "r²SCAN-D4": 8.36, "B2GP-PLYP-D3(BJ)": 8.63}, "agreement": "They agree on its sign, and span 0.27 eV (3% of ωB97M-V's).", "of_which_eV": {"zero-point": -0.03, "spin–orbit": 0.0}}, "the_ion's_relaxation_from_the_neutral's_structure_in_ωB97M-V_eV": -1.49, "the_orbital_that_is_emptied_in_ωB97M-V": {"percent_on": {"P 3p": 49, "F 2p": 12, "C 2p": 11, "H 1s": 9, "Nb 4d": 7, "P 3s": 6}, "rms_radius_Å": 1.9, "without_that_electron_it_is_a": "doublet"}, "notes": ["NbF5(PMe3)⁺ has 1 stretched or broken Nb–P bond (5.13 Å). Without the long bond, its pieces are NbF5 (Hirshfeld charge +0.08) and C3H9P (Hirshfeld charge +0.92).", "A spectrum is unlikely to show the adiabatic value, since that form is so unlike the neutral, and a barrier may lie between them.", "In the search's def2-SVP, the lowest form with the neutral's bonds is a doublet 0.1 eV higher, which may not be a minimum."]}, "attachment": {"vertical_electron_affinity": {"eV": {"ωB97M-V": 0.68, "PBE0-D3(BJ)": 0.58, "r²SCAN-D4": 0.5, "B2GP-PLYP-D3(BJ)": 0.53}, "agreement": "They agree on its sign, and span 0.18 eV (26% of ωB97M-V's).", "of_which_eV": {"spin–orbit": 0.04}}, "adiabatic_electron_affinity": {"eV": {"ωB97M-V": 1.47, "PBE0-D3(BJ)": 1.3, "r²SCAN-D4": 1.13, "B2GP-PLYP-D3(BJ)": 1.32}, "agreement": "They agree on its sign, and span 0.34 eV (23% of ωB97M-V's).", "of_which_eV": {"zero-point": 0.07, "spin–orbit": 0.0}}, "anion's_vertical_detachment_energy": {"eV": {"ωB97M-V": 2.1, "PBE0-D3(BJ)": 1.95, "r²SCAN-D4": 1.63, "B2GP-PLYP-D3(BJ)": 1.91}, "agreement": "They agree on its sign, and span 0.47 eV (22% of ωB97M-V's).", "of_which_eV": {"spin–orbit": 0.0}}, "the_ion's_relaxation_from_the_neutral's_structure_in_ωB97M-V_eV": -0.76, "the_extra_electron's_orbital_in_the_relaxed_anion_in_ωB97M-V": {"percent_on": {"Nb 4d": 70, "F 2p": 20, "beyond the free atoms' filled and partly filled shells": 9}, "rms_radius_Å": 1.4, "without_that_electron_it_is_a": "singlet"}}, "breaking": {"a_threshold_is": "The least energy that an electron has to bring, for two parts at rest in their lowest forms. An ion can appear later than that, since no barrier or rate of breaking is calculated, and attachment happens only at the molecule's resonances, which aren't calculated either. A negative threshold means that the step gives out energy. To break a bond into neutrals or an ion pair, an electron usually has to excite the molecule first, which can take several eV more than the energy given. Only the breaks that are listed were calculated, and another, such as one within a ligand or the loss of H2 or HX, may need less.", "breaks": [{"parts": [{"species": "NbF4(PMe3)", "name": "tetrafluoro(trimethylphosphine)niobium", "spins": {"NbF4(PMe3)": "doublet", "NbF4(PMe3)⁺": "singlet", "NbF4(PMe3)⁻": "triplet"}, "in_ωB97M-V_eV": {"adiabatic ionisation energy": 6.72, "adiabatic electron affinity": 0.95}}, {"species": "F", "name": "fluorine atom", "spins": {"F": "doublet", "F⁺": "triplet", "F⁻": "singlet"}, "in_ωB97M-V_eV": {"adiabatic ionisation energy": 17.43, "adiabatic electron affinity": 3.34}}], "thresholds": [{"bond dissociation energy at 0 K": "NbF5(PMe3) → NbF4(PMe3) + F", "eV": {"ωB97M-V": 5.32, "PBE0-D3(BJ)": 5.24, "r²SCAN-D4": 5.61, "B2GP-PLYP-D3(BJ)": 5.42}, "agreement": "They agree on its sign, and span 0.37 eV (7% of ωB97M-V's).", "of_which_eV": {"zero-point": -0.09, "spin–orbit": -0.01}}, {"dissociative ionisation": "e⁻ + NbF5(PMe3) → NbF4(PMe3)⁺ + F + 2 e⁻", "eV": {"ωB97M-V": 12.04, "PBE0-D3(BJ)": 11.79, "r²SCAN-D4": 11.95, "B2GP-PLYP-D3(BJ)": 11.98}, "agreement": "They agree on its sign, and span 0.25 eV (2% of ωB97M-V's).", "of_which_eV": {"zero-point": -0.04, "spin–orbit": 0.0}, "dissociation_energy_of_NbF5(PMe3)⁺_into_these_in_ωB97M-V_eV": 3.43}, {"dissociative ionisation": "e⁻ + NbF5(PMe3) → NbF4(PMe3) + F⁺ + 2 e⁻", "eV": {"ωB97M-V": 22.75, "PBE0-D3(BJ)": 22.68, "r²SCAN-D4": 23.14, "B2GP-PLYP-D3(BJ)": 22.79}, "agreement": "They agree on its sign, and span 0.46 eV (2% of ωB97M-V's).", "of_which_eV": {"zero-point": -0.09, "spin–orbit": 0.0}, "dissociation_energy_of_NbF5(PMe3)⁺_into_these_in_ωB97M-V_eV": 14.13}, {"dissociative attachment": "e⁻ + NbF5(PMe3) → NbF4(PMe3)⁻ + F", "eV": {"ωB97M-V": 4.37, "PBE0-D3(BJ)": 4.32, "r²SCAN-D4": 4.67, "B2GP-PLYP-D3(BJ)": 4.56}, "agreement": "They agree on its sign, and span 0.35 eV (8% of ωB97M-V's).", "of_which_eV": {"zero-point": -0.14, "spin–orbit": 0.0}, "dissociation_energy_of_NbF5(PMe3)⁻_into_these_in_ωB97M-V_eV": 5.84}, {"dissociative attachment": "e⁻ + NbF5(PMe3) → NbF4(PMe3) + F⁻", "eV": {"ωB97M-V": 1.99, "PBE0-D3(BJ)": 2.02, "r²SCAN-D4": 2.33, "B2GP-PLYP-D3(BJ)": 2.07}, "agreement": "They agree on its sign, and span 0.34 eV (17% of ωB97M-V's).", "of_which_eV": {"zero-point": -0.09, "spin–orbit": 0.0}, "dissociation_energy_of_NbF5(PMe3)⁻_into_these_in_ωB97M-V_eV": 3.46}, {"ion pair": "e⁻ + NbF5(PMe3) → NbF4(PMe3)⁺ + F⁻ + e⁻", "eV": {"ωB97M-V": 8.71, "PBE0-D3(BJ)": 8.57, "r²SCAN-D4": 8.66, "B2GP-PLYP-D3(BJ)": 8.63}, "agreement": "They agree on its sign, and span 0.14 eV (2% of ωB97M-V's).", "of_which_eV": {"zero-point": -0.04, "spin–orbit": 0.0}}]}, {"parts": [{"species": "NbF5", "name": "niobium pentafluoride", "spins": {"NbF5": "singlet", "NbF5⁺": "doublet", "NbF5⁻": "doublet"}, "in_ωB97M-V_eV": {"adiabatic ionisation energy": 13.22, "adiabatic electron affinity": 1.96}}, {"species": "PMe3", "name": "trimethylphosphine", "spins": {"PMe3": "singlet", "PMe3⁺": "doublet"}, "in_ωB97M-V_eV": {"adiabatic ionisation energy": 7.79}, "notes": ["No form of PMe3⁻ was found that holds its electron and lies less than 1 eV above PMe3, in ωB97X-D3(BJ) and without zero-point energy."]}], "thresholds": [{"bond dissociation energy at 0 K": "NbF5(PMe3) → NbF5 + PMe3", "eV": {"ωB97M-V": 1.13, "PBE0-D3(BJ)": 1.18, "r²SCAN-D4": 1.15, "B2GP-PLYP-D3(BJ)": 1.26}, "agreement": "They agree on its sign, and span 0.13 eV (12% of ωB97M-V's).", "of_which_eV": {"zero-point": -0.05, "spin–orbit": 0.0}}, {"dissociative ionisation": "e⁻ + NbF5(PMe3) → NbF5⁺ + PMe3 + 2 e⁻", "eV": {"ωB97M-V": 14.36, "PBE0-D3(BJ)": 14.32, "r²SCAN-D4": 14.36, "B2GP-PLYP-D3(BJ)": 14.5}, "agreement": "They agree on its sign, and span 0.18 eV (1% of ωB97M-V's).", "of_which_eV": {"zero-point": -0.08, "spin–orbit": 0.0}, "dissociation_energy_of_NbF5(PMe3)⁺_into_these_in_ωB97M-V_eV": 5.74}, {"dissociative ionisation": "e⁻ + NbF5(PMe3) → NbF5 + PMe3⁺ + 2 e⁻", "eV": {"ωB97M-V": 8.93, "PBE0-D3(BJ)": 8.75, "r²SCAN-D4": 8.66, "B2GP-PLYP-D3(BJ)": 8.94}, "agreement": "They agree on its sign, and span 0.28 eV (3% of ωB97M-V's).", "of_which_eV": {"zero-point": -0.06, "spin–orbit": 0.0}, "dissociation_energy_of_NbF5(PMe3)⁺_into_these_in_ωB97M-V_eV": 0.31}, {"dissociative attachment": "e⁻ + NbF5(PMe3) → NbF5⁻ + PMe3", "eV": {"ωB97M-V": -0.82, "PBE0-D3(BJ)": -0.62, "r²SCAN-D4": -0.39, "B2GP-PLYP-D3(BJ)": -0.59}, "agreement": "They agree on its sign, and span 0.43 eV (52% of ωB97M-V's).", "of_which_eV": {"zero-point": -0.11, "spin–orbit": -0.01}, "dissociation_energy_of_NbF5(PMe3)⁻_into_these_in_ωB97M-V_eV": 0.65}, {"ion pair": "e⁻ + NbF5(PMe3) → NbF5⁻ + PMe3⁺ + e⁻", "eV": {"ωB97M-V": 6.97, "PBE0-D3(BJ)": 6.95, "r²SCAN-D4": 7.12, "B2GP-PLYP-D3(BJ)": 7.09}, "agreement": "They agree on its sign, and span 0.17 eV (2% of ωB97M-V's).", "of_which_eV": {"zero-point": -0.13, "spin–orbit": -0.01}}]}], "notes": ["In ωB97M-V the lowest dissociative ionisation here is e⁻ + NbF5(PMe3) → NbF5 + PMe3⁺ + 2 e⁻, at 8.93 eV. It's the lowest in the other methods too.", "In ωB97M-V the lowest dissociative attachment here is e⁻ + NbF5(PMe3) → NbF5⁻ + PMe3, at -0.82 eV. It's the lowest in the other methods too."]}, "structures": [{"species": "NbF5(PMe3)", "spin": "singlet", "in_ωB97X-D3(BJ)": {"parts": [{"part": "Nb", "count": 1, "Hirshfeld_charge_e": 0.96}, {"part": "F", "count": 4, "distances_Å": {"Nb–F": 1.878}, "Hirshfeld_charge_e": -0.26}, {"part": "F", "count": 1, "distances_Å": {"Nb–F": 1.861}, "Hirshfeld_charge_e": -0.25}, {"part": "PMe3", "count": 1, "distances_Å": {"Nb–P": 2.663}, "Hirshfeld_charge_e": 0.34}], "angles_degrees": {"F–Nb–F": [88, 89, 98, 99, 100, 162, 163], "F–Nb–P": [79, 81, 82, 83, 177]}, "zero_point_energy_eV": 3.452, "atoms_Å": "Nb 0.000 0.000 0.000; F -1.533 1.083 -0.062; F 1.019 1.501 -0.498; F 1.439 -1.101 -0.520; F 0.335 0.035 1.831; F -1.123 -1.507 -0.053; C -1.730 0.909 -3.259; P -0.370 -0.110 -2.635; C -0.708 -1.791 -3.213; C 1.101 0.426 -3.543; H -1.827 0.828 -4.352; H -2.666 0.590 -2.778; H -1.547 1.957 -2.980; H -1.631 -2.154 -2.738; H 0.117 -2.445 -2.896; H -0.811 -1.830 -4.308; H 1.952 -0.197 -3.232; H 1.325 1.468 -3.275; H 0.958 0.342 -4.630"}}, {"species": "NbF5(PMe3)⁺", "spin": "doublet", "⟨S²⟩_in_ωB97M-V": 0.75, "starts_relaxed": {"by the learned potential": 22, "by DFT": 3}, "in_ωB97X-D3(BJ)": {"parts": [{"part": "Nb", "count": 1, "Hirshfeld_charge_e": 1.18, "Hirshfeld_spin": 0.0}, {"part": "F", "count": 4, "distances_Å": {"Nb–F": 1.83}, "Hirshfeld_charge_e": -0.21, "Hirshfeld_spin": 0.0}, {"part": "F", "count": 1, "distances_Å": {"Nb–F": 1.925}, "Hirshfeld_charge_e": -0.28, "Hirshfeld_spin": 0.0}, {"part": "PMe3", "count": 1, "distances_Å": {"Nb–P": 5.133}, "Hirshfeld_charge_e": 0.92, "Hirshfeld_spin": 1.0}], "angles_degrees": {"F–Nb–F": [87, 88, 92, 93, 119, 120, 178], "F–Nb–P": [7, 81, 88, 94, 171]}, "zero_point_energy_eV": 3.421, "atoms_Å": "Nb 0.000 0.000 0.000; F 1.663 0.539 -0.543; F 0.714 -1.191 1.202; F -0.880 -1.306 -0.919; F -0.877 0.921 1.310; F -0.698 1.280 -1.257; C 0.427 3.524 -3.330; P -1.348 3.720 -3.270; C -2.236 2.314 -3.923; C -1.947 4.249 -1.671; H 0.916 4.452 -3.000; H 0.705 2.696 -2.656; H 0.740 3.287 -4.357; H -2.043 1.452 -3.261; H -1.884 2.090 -4.940; H -3.314 2.532 -3.944; H -3.025 4.456 -1.727; H -1.761 3.435 -0.950; H -1.413 5.157 -1.355"}}, {"species": "NbF5(PMe3)⁻", "spin": "doublet", "⟨S²⟩_in_ωB97M-V": 0.75, "starts_relaxed": {"by the learned potential": 22, "by DFT": 3}, "in_ωB97X-D3(BJ)": {"parts": [{"part": "Nb", "count": 1, "Hirshfeld_charge_e": 0.67, "Hirshfeld_spin": 0.77}, {"part": "F", "count": 1, "distances_Å": {"Nb–F": 1.94}, "Hirshfeld_charge_e": -0.32, "Hirshfeld_spin": 0.0}, {"part": "F", "count": 2, "distances_Å": {"Nb–F": 1.999}, "Hirshfeld_charge_e": -0.4, "Hirshfeld_spin": 0.06}, {"part": "F", "count": 1, "distances_Å": {"Nb–F": 1.922}, "Hirshfeld_charge_e": -0.32, "Hirshfeld_spin": 0.0}, {"part": "F", "count": 1, "distances_Å": {"Nb–F": 1.953}, "Hirshfeld_charge_e": -0.37, "Hirshfeld_spin": 0.04}, {"part": "PMe3", "count": 1, "distances_Å": {"Nb–P": 2.616}, "Hirshfeld_charge_e": 0.13, "Hirshfeld_spin": 0.06}], "angles_degrees": {"F–Nb–F": [90, 91, 100, 103, 158, 178], "F–Nb–P": [76, 82, 88, 89, 175]}, "zero_point_energy_eV": 3.384, "atoms_Å": "Nb 0.000 0.000 0.000; F 1.029 -1.644 -0.053; F -1.237 -0.826 1.336; F -1.375 1.253 -0.486; F 0.964 0.940 1.414; F 1.199 0.789 -1.390; C -2.637 -0.747 -2.675; P -1.164 -1.434 -1.853; C -1.731 -3.053 -1.243; C -0.064 -1.871 -3.236; H -3.054 -1.430 -3.432; H -3.394 -0.531 -1.907; H -2.361 0.209 -3.143; H -2.459 -2.880 -0.436; H -0.864 -3.563 -0.800; H -2.176 -3.676 -2.035; H 0.822 -2.366 -2.813; H 0.275 -0.941 -3.715; H -0.548 -2.528 -3.977"}}], "run_times": ["ωB97X-D3(BJ) relaxations of a neutral species, with its vibrations, and its single points in four functionals and with spin–orbit coupling, and its ions at that structure, its Hartree–Fock orbitals and its dipole in small fields, in PySCF (19 atoms): 1,565 s on 16 vCPUs (AMD EPYC).", "search over the ions' shapes, conformers and spins, with the learned potential OrbMol-v2, 4 runs (6 to 19 atoms): 28 to 116 s each on 4 vCPUs (AMD EPYC).", "ωB97X-D3(BJ) relaxations of a cation, with its vibrations, and its single points in four functionals and with spin–orbit coupling, in PySCF (19 atoms): 1,724 s on 16 vCPUs (Intel Xeon).", "ωB97X-D3(BJ) relaxations of an anion, with its vibrations, and its single points in four functionals and with spin–orbit coupling, in PySCF (19 atoms): 1,931 s on 16 vCPUs (Intel Xeon).", "ωB97X-D3(BJ) relaxations of a cation, with a single point in ωB97M-V, in PySCF (19 atoms): 361 s on 8 vCPUs (Intel Xeon).", "search over shapes, conformers and spins, with the learned potential OrbMol-v2 (18 atoms): 79 s on 4 vCPUs (AMD EPYC).", "ωB97X-D3(BJ) relaxations of a neutral species, with its vibrations, and its single points in four functionals and with spin–orbit coupling, and its ions at that structure, its Hartree–Fock orbitals and its dipole in small fields, in PySCF (18 atoms): 3,749 s on 8 vCPUs (AMD EPYC).", "ωB97X-D3(BJ) relaxations of a cation, with its vibrations, and its single points in four functionals and with spin–orbit coupling, in PySCF (18 atoms): 1,473 s on 8 vCPUs (AMD EPYC).", "ωB97X-D3(BJ) relaxations of an anion, with its vibrations, and its single points in four functionals and with spin–orbit coupling, in PySCF (18 atoms): 4,450 s on 8 vCPUs (AMD EPYC).", "ωB97X-D3(BJ) relaxations of a neutral species, with its vibrations, and its single points in four functionals and with spin–orbit coupling, and its ions at that structure, its Hartree–Fock orbitals and its dipole in small fields, in PySCF, 3 runs (1 to 13 atoms): 14 to 707 s each on 4 vCPUs (AMD EPYC).", "ωB97X-D3(BJ) relaxations of a cation, with its vibrations, and its single points in four functionals and with spin–orbit coupling, in PySCF, 3 runs (1 to 13 atoms): 10 to 1,369 s each on 4 vCPUs (AMD EPYC).", "ωB97X-D3(BJ) relaxations of an anion, with its vibrations, and its single points in four functionals and with spin–orbit coupling, in PySCF, 2 runs (1 to 6 atoms): 13 to 857 s each on 4 vCPUs (AMD EPYC).", "ωB97X-D3(BJ) relaxations of an anion, in PySCF (13 atoms): 48 s on 4 vCPUs (AMD EPYC)."]}